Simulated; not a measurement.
{"material": "amorphous Zn₆₆Ga₃₄ oxide", "family": "amorphous oxide semiconductors", "design": {"base": "Zn", "second": "Ga", "second_percent": 34, "third": null, "third_percent": 0, "fourth": null, "fourth_percent": 0}, "nominal_atomic_percent": {"Ga": 15.67, "O": 53.92, "Zn": 30.41}, "method": "One cell of this glass, which learned potentials quenched from the melt and DFT then relaxed. One cell's values scatter about the glass's. Springs kept the hot anions from pairing. So fast a quench leaves more disorder than a real glass has, and the composition may really crystallise or unmix. VASP then calculated the cells in r²SCAN+rVV10 at one k-point, without spin. A cell counts as relaxed if no force is over 0.15 eV/Å. A learned potential proposes how the ions follow a strain or a field, and directions in which it slides are pinned. That can leave one cell's modulus a fifth too high. The moduli are Voigt's averages, an upper bound. Neighbours are counted within 1.32 times the cation's usual distance to its three nearest anions, and their means are over the cations. The mean bond length averages each kind of bond's median. The formation energy is from the elements' crystals and molecules, whose runs had their own cutoff and k-meshes, with no correction. The electrons' responses are plain r²SCAN's. ε∞ is from our DFT code, by perturbation theory on a 3×3×3 mesh, with the cells as VASP had relaxed them. The ions' part of κ is VASP's, with Born charges from a finite field at one k-point. The spectrum is VASP's, of independent electrons on a 3×3×3 mesh, with the empty bands raised by HSE06's shift. Tauc's line is fitted where α is 30,000 to 200,000 per cm, and no gap is given where it ends well below the cells' lowest transitions. The index is at 633 nm, from our DFT code's ε∞, with that spectrum's dispersion.", "check_against_measurements": {"summary": "Against measurements on dense films and bulk glasses of oxides and oxynitrides, this method's mean error, and its root-mean-square error in a change, were: density 1% low and 5% (45 cases); Young's modulus 18% low and 21% (29 cases); index 1% high and 3% (34 cases); dielectric constant κ 3% low and 37% (76 cases); Tauc gap 13% low and 23% (31 cases, and 1 with no value). Over amorphous materials of all sorts, they were 1% high and 2% for 50 bond lengths, and 1% high and 13% for 53 coordination numbers. No formation energy or thermal conductivity was compared. Those cases had ε∞ from VASP's finite field at one k-point, so the index and κ with our DFT code's ε∞ haven't been compared with measurements.", "properties": {"density": {"bar": "met", "least_change_taken_as_resolved": "12%"}, "Young's modulus": {"bar": "missed, with an error in a change of 21% (23% among films), against a bar of 11% and 64% for predicting no change", "least_change_taken_as_resolved": "26%"}, "refractive index": {"bar": "missed, with an error in a change of 4.1% among films, against a bar of 3.5% and 19% for predicting no change", "least_change_taken_as_resolved": "7%"}, "dielectric constant κ": {"bar": "missed, with an error in a change of 37% (45% among films), against a bar of 15% and 90% for predicting no change", "least_change_taken_as_resolved": "57%"}, "mean bond length": {"bar": "missed, with an error in a change of 2.7% among films, against a bar of 2% and 22% for predicting no change", "least_change_taken_as_resolved": "4%"}, "mean coordination number": {"bar": "missed, with an error in a change of 13% (15% among films), against a bar of 10% and 69% for predicting no change", "least_change_taken_as_resolved": "17%"}}}, "atoms_in_the_cell": {"Ga": 16, "O": 55, "Zn": 31}, "density_g_per_cm3": 5.364, "youngs_modulus_gpa": 91.637, "mean_coordination": 4.277, "mean_bond_length_angstrom": 1.951, "formation_energy_ev_per_atom": -1.707, "static_dielectric_constant": 12.543, "refractive_index": 2.018, "bulk_modulus_gpa": 80.801, "shear_modulus_gpa": 34.95, "electronic_dielectric_constant": 3.894, "hse06_gap_between_levels_at_gamma_ev": 2.827, "failures": [], "structure_from_the_learned_potential": {"cubic_cell_side_angstrom": 10.814, "positions_angstrom": {"Ga": [[8.959, 0.105, 7.016], [0.932, 10.676, 7.611], [6.545, 3.37, 3.14], [10.516, 2.543, 8.972], [3.366, 4.916, 1.944], [2.69, 3.738, 9.573], [5.859, 6.165, 2.983], [5.556, 9.233, 3.304], [3.372, 9.281, 8.417], [3.861, 1.573, 7.379], [10.003, 10.028, 1.629], [9.527, 7.824, 7.043], [3.003, 7.474, 3.739], [0.479, 5.791, 0.599], [9.253, 1.345, 3.878], [8.454, 5.384, 1.681]], "O": [[8.884, 4.593, 5.962], [6.796, 10.256, 4.133], [10.216, 9.489, 7.472], [3.374, 0.794, 0.925], [4.037, 2.441, 9.005], [2.253, 9.354, 6.817], [2.048, 1.247, 6.886], [1.362, 4.125, 5.525], [1.281, 2.5, 9.879], [7.138, 6.645, 1.679], [6.231, 5.909, 6.98], [3.307, 6.587, 5.433], [9.233, 0.845, 2.136], [9.541, 5.232, 0.211], [7.516, 9.734, 6.993], [3.425, 4.932, 8.179], [6.694, 3.969, 9.219], [4.596, 0.608, 5.937], [3.97, 6.626, 2.439], [2.436, 0.939, 4.097], [1.026, 10.191, 1.236], [10.337, 1.205, 7.711], [7.88, 2.526, 4.344], [6.714, 4.974, 4.149], [4.333, 3.2, 6.283], [8.867, 7.547, 5.348], [10.637, 2.619, 4.025], [5.379, 4.553, 1.981], [1.705, 10.334, 9.244], [9.516, 8.82, 2.87], [3.018, 3.557, 3.2], [6.902, 8.566, 9.804], [7.892, 3.6, 1.837], [4.789, 8.216, 7.674], [9.395, 0.096, 5.181], [0.296, 6.724, 7.044], [9.041, 9.866, 0.083], [9.703, 5.58, 3.044], [5.806, 7.594, 4.229], [5.762, 9.262, 1.499], [8.746, 6.946, 8.503], [10.281, 4.291, 8.375], [3.637, 3.872, 0.376], [4.551, 10.738, 8.615], [8.96, 2.493, 9.935], [3.026, 8.179, 9.857], [0.052, 7.455, 10.553], [5.369, 1.984, 3.104], [1.265, 7.796, 4.182], [3.652, 9.281, 3.633], [5.327, 6.255, 10.09], [6.6, 1.117, 10.692], [1.655, 5.364, 10.004], [7.471, 1.523, 7.219], [1.481, 5.397, 2.056]], "Zn": [[1.138, 4.085, 3.5], [7.906, 3.039, 6.266], [5.611, 4.469, 0.023], [9.21, 4.078, 4.086], [5.057, 7.246, 6.051], [5.309, 4.296, 7.755], [10.308, 7.289, 3.685], [8.991, 8.211, 9.984], [8.593, 4.555, 9.424], [7.126, 10.108, 0.402], [6.143, 9.568, 8.302], [1.377, 8.841, 10.579], [1.69, 7.619, 6.101], [3.067, 10.355, 5.318], [8.322, 1.972, 0.86], [6.422, 0.16, 5.857], [7.58, 6.046, 5.556], [3.51, 6.457, 9.346], [1.278, 2.066, 5.277], [10.71, 4.78, 6.534], [1.744, 0.827, 10.687], [8.422, 9.276, 4.406], [2.528, 10.632, 2.496], [4.11, 2.189, 4.558], [0.247, 6.163, 8.89], [3.954, 2.364, 1.85], [4.675, 0.98, 10.28], [6.578, 6.904, 8.631], [3.071, 4.736, 6.179], [7.208, 2.016, 9.085], [5.826, 7.659, 0.472]]}}, "structure_relaxed_by_dft": {"cubic_cell_side_angstrom": 10.758, "positions_angstrom": {"Ga": [[8.907, 0.075, 6.993], [0.917, 10.619, 7.587], [6.496, 3.317, 3.152], [10.455, 2.549, 8.934], [3.379, 4.89, 1.927], [2.691, 3.7, 9.514], [5.856, 6.149, 2.958], [5.541, 9.231, 3.268], [3.346, 9.236, 8.41], [3.868, 1.556, 7.342], [9.926, 9.95, 1.619], [9.452, 7.755, 7.044], [2.965, 7.44, 3.674], [0.459, 5.77, 0.632], [9.191, 1.301, 3.882], [8.408, 5.362, 1.655]], "O": [[8.838, 4.559, 5.929], [6.812, 10.266, 4.043], [10.134, 9.412, 7.532], [3.347, 0.757, 0.928], [4.084, 2.46, 8.956], [2.224, 9.304, 6.798], [2.041, 1.266, 6.89], [1.371, 4.108, 5.473], [1.278, 2.483, 9.849], [7.103, 6.639, 1.631], [6.166, 5.886, 6.92], [3.291, 6.558, 5.36], [9.176, 0.825, 2.129], [9.494, 5.183, 0.19], [7.468, 9.632, 6.885], [3.36, 4.913, 8.108], [6.687, 3.985, 9.141], [4.584, 0.575, 5.895], [3.993, 6.611, 2.393], [2.397, 0.931, 4.101], [1.011, 10.125, 1.259], [10.279, 1.215, 7.649], [7.791, 2.441, 4.394], [6.659, 4.939, 4.146], [4.348, 3.179, 6.239], [8.843, 7.477, 5.325], [10.563, 2.606, 3.999], [5.395, 4.505, 1.959], [1.709, 10.276, 9.216], [9.405, 8.713, 2.819], [3.016, 3.536, 3.19], [6.844, 8.546, 9.725], [7.927, 3.567, 1.935], [4.752, 8.172, 7.636], [9.417, 0.035, 5.169], [0.301, 6.694, 7.019], [9.002, 9.824, 0.04], [9.677, 5.538, 3.014], [5.843, 7.595, 4.204], [5.693, 9.254, 1.458], [8.63, 6.827, 8.476], [10.28, 4.296, 8.32], [3.634, 3.82, 0.38], [4.53, 10.7, 8.574], [8.912, 2.485, 9.887], [3.059, 8.151, 9.889], [0.041, 7.415, 10.477], [5.329, 1.92, 3.084], [1.244, 7.821, 4.144], [3.642, 9.24, 3.616], [5.261, 6.207, 10.046], [6.557, 1.148, 10.676], [1.688, 5.335, 10.017], [7.42, 1.481, 7.204], [1.503, 5.42, 2.083]], "Zn": [[1.123, 4.059, 3.463], [7.872, 3.019, 6.285], [5.606, 4.425, 0.004], [9.114, 4.029, 4.035], [5.032, 7.25, 5.986], [5.269, 4.277, 7.714], [10.255, 7.237, 3.677], [8.911, 8.137, 9.935], [8.549, 4.712, 9.244], [7.094, 10.072, 0.387], [6.111, 9.561, 8.21], [1.367, 8.793, 10.542], [1.684, 7.579, 6.056], [3.05, 10.273, 5.297], [8.303, 1.988, 0.866], [6.431, 0.241, 5.756], [7.534, 6.012, 5.533], [3.439, 6.407, 9.336], [1.242, 2.055, 5.279], [10.666, 4.758, 6.467], [1.695, 0.817, 10.676], [8.361, 9.184, 4.4], [2.501, 10.574, 2.506], [4.06, 2.165, 4.526], [0.364, 6.12, 8.839], [3.935, 2.331, 1.824], [4.651, 0.975, 10.25], [6.444, 6.896, 8.567], [3.085, 4.714, 6.104], [7.174, 2.03, 9.063], [5.718, 7.653, 0.441]]}}, "run_times": ["r²SCAN response to a field in our DFT code, 4 runs (102 atoms): 26 to 28 s each on one H100."]}